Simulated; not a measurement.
{"formula": "BaSrAl2Ge2", "space_group": "P-3m1", "property": "electron–phonon coupling and superconductivity", "method": {"name": "Harmonic phonons and their coupling to the electrons by linear response in r²SCAN, without spin–orbit coupling, and then the isotropic Eliashberg equations, with an assumed μ* of 0.13, the conventional value (arXiv:cond-mat/9604124), which we take at the phonons' root mean square energy", "program": "dft", "known_error": "In our tests on 39 superconductors it gave 0.3 to 5.5 times the measured transition temperature, and typically 1.3 times, on 20 its λ was typically 1.5 times the value inferred from experiment, and a few metals that hardly superconduct, or don't, got transitions of up to 12 K."}, "notes": ["The mesh of phonons stands for a supercell 13 Å wide. The electrons' smearing of 0.4 eV, with which the phonons were calculated, can hide a weak charge-density wave. For the sums over the Fermi surface, the phonons and their coupling were interpolated onto a much denser mesh.", "Our own script gets the gap at 0 K, which is Δ and not 2Δ, from the isotropic transition by Mitrović's fit, the coherence length from that gap, and the penetration depth from λ and the plasma energy, as means over directions for a crystal without defects."], "caution": "Some of these results are doubtful; see the notes after them.", "values": {"electron_phonon_coupling_lambda": 1.33, "lambda_by_the_element_that_moves": {"Ba": 0.14, "Sr": 0.14, "Al": 0.33, "Ge": 0.72}, "three_lowest_branches_share_of_lambda_percent": 69, "most_strongly_coupled_share_of_the_zone_that_gives_half_of_lambda_percent": 38, "superconducting_temperature_K": 8.0, "superconducting_temperature_at_other_mu_star_K": {"0.10": 9.2, "0.16": 7.0}, "superconducting_temperature_anisotropic_K": 8.2, "superconducting_temperature_by_mcmillans_formula_K": 7.9, "superconducting_temperature_by_allen_and_dynes_formula_K": 8.7, "superconducting_gap_meV": 1.4, "gap_spread_percent": 40, "london_penetration_depth_nm": 85, "coherence_length_nm": 34, "sommerfeld_coefficient_with_phonon_enhancement_mJ_per_K2_per_mol_of_formula_units": 14, "states_of_both_spins_at_fermi_level_per_eV_per_atom": 0.42, "plasma_energy_eV": 3.5, "root_mean_square_fermi_speed_1e6_m_per_s": 0.55, "coupling_weighted_logarithmic_mean_phonon_energy_meV": 7.5, "coupling_weighted_root_mean_square_phonon_energy_meV": 11, "lambda_times_mean_square_phonon_energy_meV2": 160, "phonon_energy_below_which_half_of_lambda_lies_meV": 6.3, "highest_phonon_energy_meV": 44}, "structure": {"cell": {"a": 4.305, "c": 10.084}, "sites": [["Ba", "1a", 0, 0, 0], ["Sr", "1b", 0, 0, 0.5], ["Al", "2d", "1/3", "2/3", 0.2514], ["Ge", "2d", "1/3", "2/3", 0.7286]], "relaxed_in": "r²SCAN", "starting_structure": "a calculated one from the Alexandria database"}, "ground_state": {"method": "r²SCAN", "program": "dft", "energy_above_hull_meV_per_atom": 3, "magnetic_order": "none"}, "notes_on_the_results": {"notes": ["The anisotropic transition temperature is from equations that let the gap vary over the Fermi surface, and follow the density of states away from the Fermi level. At a quarter of that temperature, the middle 90% of the states at the Fermi level have gaps of 1.31 to 1.89 meV, a spread of 40% of their mean.", "With an eighth of the points on the mesh for the Fermi surface, λ comes out within 1%, and the transition within 0.1 K. The full mesh's density of states is within 3% of the converged one. The phonons' own mesh wasn't refined. The phonons were calculated directly at none of the wavevectors that would double the primitive cell, so an instability there could be missed.", "Its λ is over 1.3, and one so large is often overstated. In our test, three compounds with one got about two to four times the λ that measurements give."]}, "run_times": {"this_property": ["r²SCAN single point, 2 runs (6 atoms): 4 s (81 k-points) and 9 s (576 k-points) on 4 vCPUs (AMD EPYC).", "r²SCAN relaxation (6 atoms, 243 k-points, 2 steps): 6 s on 4 vCPUs (AMD EPYC).", "r²SCAN DFPT electron–phonon coupling with its ground state, Boltzmann resistivity and Eliashberg equations (6 atoms, 243 k-points, 9-point q-mesh, 4,608-point fine k- and q-mesh): 34 min on 16 vCPUs (Intel Xeon).", "Together these used 9.1 vCPU-hours."]}}